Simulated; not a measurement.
{"formula": "MoSe2", "space_group": "P6_3/mmc", "property": "the electronic and static permittivities, Born charges and optical vibrations at Γ", "method": {"name": "the dielectric response, starting from the crystal as relaxed in r²SCAN+rVV10", "program": "our DFT code", "run_in": "r²SCAN+rVV10", "as_run": ["Our DFT code calculated the response to a field by perturbation theory in r²SCAN, and the vibrations at Γ from displacements in r²SCAN+rVV10, for the relaxed crystal."], "by_quantity": ["birefringence: r²SCAN, of the electrons alone, at long wavelengths; in size", "electronic permittivity: r²SCAN", "refractive index: r²SCAN, of the electrons alone, at long wavelengths"], "in_general": "Perturbation theory gives the electronic permittivity and, except in most magnets, the Born charges. Where it can't take the ground state's functional, another stands in. Harmonic vibrations give the ions' part. Against measurements, r²SCAN's electronic permittivity was typically 5% off (HSE06's 2%), at worst 31% high or 66% low, and the top frequency 3%. Across 120 crystals, r²SCAN's static permittivity was typically 4% off below 20, and 21% above. Our DFT code gives the electrons' response and force constants. A repeat uses VASP. Our own scripts take slopes where runs give only forces or Berry phases, impose symmetry and sum rules, find the modes, and apply Gonze and Lee's formulas.", "caveats": ["In our tests r²SCAN's ε∞ was 7% above measurement in GaAs, but 29% in Cu₂O, whose band edge has d states."]}, "notes": ["Our DFT code calculated the response to a field by perturbation theory in r²SCAN, and the vibrations at Γ from displacements in r²SCAN+rVV10, for the relaxed crystal."], "caution": "Some of these results are doubtful; see the notes after them.", "values": {"electronic_permittivity": "12.9 (in r²SCAN)", "static_permittivity": 13.2, "refractive_index": "3.592 (in r²SCAN)", "birefringence": "1.395 (in r²SCAN)", "lowest_optical_vibration_at_Γ_in_cm⁻¹": 25, "highest_vibration_at_Γ_without_the_longitudinal_shift_in_cm⁻¹": 355, "highest_vibration_at_Γ_with_the_longitudinal_shift_in_cm⁻¹": 355}, "structure": {"cell": {"a": 3.305, "c": 13.092}, "sites": [["Mo", "2c", "1/3", "2/3", 0.25], ["Se", "4f", "1/3", "2/3", 0.6234]], "relaxed_in": "r²SCAN+rVV10", "starting_structure": "a calculated one from the Materials Project"}, "notes_on_the_results": {"notes": ["Electronic permittivity ε∞, with the ions held: 15.97 in the plane of a and b and 6.77 along c, with a mean of 12.90. Well below the gap and above the vibrations, the mean gives a refractive index of 3.592, and the birefringence is 1.395, with the lower index for a field along c. In r²SCAN, whose gaps are usually too narrow, the least direct gap is only 1.49 eV, so the index and the figures that follow from it may be too large. In our tests r²SCAN's ε∞ was 7% above measurement in GaAs, but 29% in Cu₂O, whose band edge has d states.", "Born charges in e, as means over directions: Mo −1.34 (principal values −1.62, −1.62 and −0.78), Se +0.67 (principal values +0.39, +0.81 and +0.81).", "Static permittivity, with the ions free and the cell held: 16.4 in the plane of a and b and 6.83 along c, with a mean of 13.2. Of the 0.30 that the ions add to the mean, 0.28 comes from the vibration at 287 cm⁻¹ (kinetic energy 62% Mo and 38% Se). The polar vibrations' mean frequency, weighted by what each adds and taken over inverse squares, is 290 cm⁻¹.", "Optical vibrations at Γ, without the longitudinal shift, in cm⁻¹: 25 (×2), 44, 168 (×2), 170 (×2), 243, 248, 287 (×2), 287* (×2), 352*, 355. Those marked * are infrared-active. The lowest one's kinetic energy is 62% Se and 38% Mo, and the highest one's 62% Mo and 38% Se. With the field that a long polar wave brings, the polar vibrations reach 354 cm⁻¹ at most, so the highest frequency is still the 355 of one that isn't polar."], "on_the_method": {"caveats": ["In r²SCAN, whose gaps are usually too narrow, the least direct gap is only 1.49 eV, so the index and the figures that follow from it may be too large."]}}, "run_times": {"this_calculation": ["Our DFT code, r²SCAN+rVV10 finite-difference Γ-point phonons with their ground state (6 atoms, 300 k-points): 34 s on 16 vCPUs (Intel Xeon).", "Our DFT code, r²SCAN DFPT permittivity and Born charges with their ground state (6 atoms, 300 k-points, 400-point k-mesh for the field's response in a reduced basis): 2.1 min on 16 vCPUs (Intel Xeon).", "Together these used 43 vCPU-minutes."]}}